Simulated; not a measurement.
{"formula": "Sr4Mn3O8Cl2", "space_group": "I4/mmm", "property": "effective masses", "method": {"name": "r²SCAN+U without spin–orbit coupling or phonons, as the bare bands' conductivity masses, averaged over each edge's carriers at 300 K", "program": "The DFT code and BoltzTraP2 26.3.1"}, "notes": ["A carrier's mass is the harmonic mean over directions.", "The distance to the next band is the least at one k-point, among the states within 0.1 eV of the edge.", "The moments are held in their order, which a real crystal may have lost at 300 K. Another order, even of nearly the same energy, can halve or double a heavy mass.", "Values are capped at 50 mₑ. A heavier mass is only rough, and the interpolation's noise can make it far too light.", "These masses can depend strongly on the U, and with the same U two codes differed by a quarter in one of our tests. Real carriers in such a crystal may hop as small polarons, which are left out.", "The remaining notes are on the crystal's structure and ground state.", "In our tests on oxides, the gap in r²SCAN with a U missed measured ones by 0.5 eV on average, and was about as often too wide as too narrow.", "r²SCAN+U can choose the wrong magnetic order, or give one to a crystal that really has none."], "caution": "Some of these results are doubtful; see the notes after them.", "values": {"electron_mass_mₑ": 0.44, "electron_masses_by_direction_mₑ": {"in the ab plane": 0.29, "along c": "over 50"}, "electron_density_of_states_mass_mₑ": 0.82, "effective_density_of_conduction_states_at_300_K_per_cm3": 1.9e+19, "distance_to_the_next_conduction_band_of_its_spin_eV": 0.46, "hole_mass_mₑ": 4.9, "hole_masses_by_direction_mₑ": {"in the ab plane": 3.3, "along c": "over 50"}, "hole_density_of_states_mass_mₑ": 4.0, "effective_density_of_valence_states_at_300_K_per_cm3": 2e+20, "distance_to_the_next_valence_band_of_its_spin_eV": 0.69}, "structure": {"cell": {"a": 3.834, "c": 32.797}, "sites": [["Sr", "4e", 0, 0, 0.323], ["Sr", "4e", 0, 0, 0.4427], ["Mn", "2a", 0, 0, 0], ["Mn", "4e", 0, 0, 0.1189], ["O", "4c", 0, 0.5, 0], ["O", "4e", 0, 0, 0.0585], ["O", "8g", 0, 0.5, 0.127], ["Cl", "4e", 0, 0, 0.2146]], "relaxed_in": "r²SCAN+U (U = 1.7 eV on Mn)", "starting_structure": "a calculated one from the Materials Project"}, "ground_state": {"method": "r²SCAN+U", "program": "dft", "energy_above_hull_meV_per_atom": 0, "magnetic_order": "antiferromagnetic"}, "notes_on_the_results": {"notes": ["Electrons: 0.29 mₑ in the ab plane and over 100000 along c, with a harmonic mean of 0.44. Their density-of-states mass, with all bands and valleys, is 0.82 mₑ. At the edge's own wavevector, the next band of its spin lies 0.52 eV higher. Among the states within 0.1 eV of the edge, that vertical distance falls to about 0.46 eV.", "Holes: 3.29 mₑ in the ab plane and 110 along c, with a harmonic mean of 4.86. Their density-of-states mass, with all bands and valleys, is 4.02 mₑ. At the edge's own wavevector, the next band of its spin lies 0.78 eV lower. Among the states within 0.1 eV of the edge, that vertical distance falls to about 0.69 eV.", "The gap of these bands, 0.62 eV, is well under HSE06's, 1.52, but HSE06 can overstate the gaps of such compounds, so either may be the nearer.", "The magnetic cell is twice as large as the crystal's primitive cell. That folds the bands, so the next band can be the same one, brought from another wavevector."], "on_the_method": {"known_error": "We have no test on magnets or on bands as narrow as its holes', whose masses depend strongly on the functional and the U, and whose real carriers often hop as small polarons."}}, "run_times": {"this_property": ["r²SCAN+U single point with band energies, 7 runs (34 atoms, 96 k-points, spin-polarised): from 25 s (bands at 2 k-points) to 3.5 min (bands at 320 k-points) on 16 vCPUs (AMD EPYC), summing to 12 min.", "BoltzTraP2, band interpolation and Boltzmann transport (34 atoms, 6 bands, 346 irreducible k-points): 7 s on 4 vCPUs (AMD EPYC).", "Together these used 3.1 vCPU-hours."]}}